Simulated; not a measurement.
{"material": "amorphous SiO₂/largely crystalline HfO₂ with an oxide layer of 75% P and 25% Pa", "family": "dipole layers between amorphous silica and largely crystalline hafnia", "design": {"dopant": "P", "codopant": "Pa", "share": 25}, "added_cations_1e14_per_cm2": {"P": 5.44, "Pa": 1.81}, "method": "Learned potentials made this structure. NEP89 quenched the two films, and PET-MAD relaxed them, and then, with every mass set to 25 u, melted the middle of the stack at 5000 K, held it at 3200 K for 4.5 ps, cooled it to 1400 K in 9 ps and then to 100 K, and relaxed it. r²SCAN at 500 eV (PAW, Γ point, dipole correction) then relaxed it for up to 12 steps, towards 0.12 eV/Å. Atoms tagged 0 stayed where the potentials put them, and those tagged 2 moved as one body. The undoped stacks' and crystalline oxides' values were calculated beforehand in the DFT code, with the same PAW files. A threshold shift is the vacuum step of a blank, which is the same stack with a layer of HfO₂, less this stack's. In trials with P alone, no chain of bonds joined the silica to the hafnia in 3 of 16 cells. The shift of such a cell is that of two separate faces with the oxide between them, and not of a bonded gate stack.", "check_against_measurements": "This method missed its check: for six elements, differences between mean shifts were 0.32 V off, where 0.25 was allowed and predicting no change gives 0.44. That supports a large change's direction, and not its size. The other quantities are unchecked. No measured shift was compared for P. No measured shift was compared for Pa.", "limits": "There is no silicon channel, gate metal or fixed charge, and the layer was put at the interface by hand. The potentials have no explicit long-range electrostatics. PET-MAD's energies favour large dipoles more than r²SCAN's do, so it probably exaggerates differences between layers. The slab's free faces can set its gap. The melt's height is fixed by an assumed volume for each oxide, which the added thickness mostly repeats.", "note": "This is one small glass. Its step scatters from glass to glass by 0.6 to 1.2 V, depending on the layer, so only the mean of many is a prediction. A state's shares are as the DFT code divides it among the atoms, and another division would give other shares.", "zero_of_the_shifts": "The blank only adds HfO₂ to HfO₂, which should shift nothing, yet its vacuum step lies 0.26 ± 0.05 V from that of the stack with no layer, for an unknown cause. So the zero of these shifts is unsure by about that much, and those from the blank were mostly more negative than the measured ones.", "threshold_shift_of_all_cells_V": {"mean": -0.594, "standard_error": 0.094, "cells": 126, "mean_from_the_stack_with_no_layer": -0.326}, "r2SCAN": {"vacuum_step_hafnia_less_silica_eV": -0.21, "slab_gap_eV": 2.546, "highest_filled_state_shares": {"Si": 0.0, "O": 0.93, "Hf": 0.05, "P": 0.01, "Pa": 0.0}, "lowest_empty_state_shares": {"Si": 0.0, "O": 0.09, "Hf": 0.0, "P": 0.0, "Pa": 0.9}, "threshold_shift_V": -0.411, "largest_force_left_eV_per_angstrom": 0.1, "dopants": {"P": {"effective_coordination_number": 3.92, "oxygen_bond_angstrom": 1.537, "share_of_its_oxygens_on_Si": 0.26, "share_of_its_oxygens_on_Hf": 0.57}, "Pa": {"effective_coordination_number": 5.04, "oxygen_bond_angstrom": 2.171, "share_of_its_oxygens_on_Si": 0.3, "share_of_its_oxygens_on_Hf": 0.5}}, "Si_O_Si_bridges": 43, "oxygens_on_one_Si": 10, "O_O_bonds": 0}, "structure_from_the_learned_potentials": {"cell_angstrom": [10.5, 10.5, 31.0], "elements": "Si O O Si Si O O O O Si O O O Si O Si O Si O O O O Si O Si Si Si Si O O Si O O O Si Si Si Si O O O O Si O O O Si O O O O O O O O Si O O O O O O O O O Si O Si O Si O Si O O O Hf O O Hf O Hf Hf Hf O O Hf Hf O Hf O O O Hf O Hf O O O O O Hf Hf O O Hf O Hf O O O O O O Hf Hf O O Hf O O O O O Hf O Hf O O O Hf O Hf O O O Hf Hf O O Hf O O O O O O P O O O P O O O O O Pa O Pa O O O O O O P P P O O O P", "tags": "0111101011101010110111000111001100110100100001010011111111011110001000012122112121212112222112111121222122111121111221221211222222122112121121211111111111111111111111111111", "positions_angstrom": [[6.169, 8.598, 8.87], [0.997, 8.603, 13.405], [9.795, 3.063, 10.279], [8.594, 9.952, 11.483], [9.204, 6.449, 11.829], [3.147, 6.063, 7.111], [3.232, 7.428, 13.016], [7.966, 6.501, 6.367], [5.526, 8.019, 10.218], [9.934, 8.722, 13.639], [7.425, 2.792, 11.157], [3.481, 0.656, 8.53], [6.431, 6.18, 17.028], [1.668, 5.991, 7.801], [7.106, 9.269, 11.808], [1.436, 3.488, 6.501], [2.897, 10.281, 12.955], [2.665, 1.297, 13.594], [7.749, 8.847, 9.061], [0.03, 4.036, 14.908], [5.496, 1.095, 10.527], [2.05, 8.635, 11.025], [9.06, 3.06, 6.847], [9.16, 4.525, 7.492], [2.323, 1.757, 8.718], [8.92, 3.316, 11.646], [4.136, 6.106, 12.709], [1.07, 7.691, 10.162], [2.502, 4.258, 5.488], [5.231, 5.897, 5.71], [9.221, 8.252, 9.299], [9.038, 4.861, 12.062], [0.892, 1.212, 9.24], [1.892, 6.64, 9.28], [6.515, 7.743, 11.48], [10.287, 2.497, 14.331], [6.396, 6.218, 6.854], [2.37, 8.77, 12.618], [6.425, 4.864, 7.792], [9.197, 1.808, 7.881], [9.202, 7.337, 13.197], [5.918, 7.503, 7.71], [6.14, 3.351, 7.215], [2.119, 2.193, 7.166], [5.834, 2.175, 8.284], [2.88, 2.882, 9.854], [3.899, 4.96, 6.138], [5.591, 6.798, 12.43], [10.445, 3.09, 5.907], [4.702, 3.563, 6.466], [4.048, 6.336, 15.793], [3.054, 2.438, 12.471], [0.143, 6.655, 11.069], [9.4, 2.528, 12.959], [7.773, 6.788, 11.091], [3.487, 3.456, 11.29], [3.356, 5.076, 11.653], [8.973, 0.635, 10.375], [7.493, 2.953, 6.332], [3.317, 6.163, 18.149], [9.392, 8.686, 10.874], [0.294, 8.614, 8.995], [1.124, 1.668, 13.933], [9.209, 6.753, 8.698], [0.376, 6.528, 6.88], [5.028, 0.92, 8.949], [9.306, 10.062, 12.948], [9.854, 1.72, 9.363], [5.696, 10.062, 8.449], [9.309, 6.097, 7.25], [1.32, 4.409, 7.861], [10.201, 4.888, 16.28], [7.26, 10.142, 23.694], [5.48, 4.077, 16.118], [2.006, 2.407, 25.459], [5.51, 3.778, 23.984], [7.213, 2.054, 17.522], [5.507, 3.105, 21.721], [3.762, 6.362, 25.087], [0.235, 3.758, 19.69], [2.01, 3.777, 23.986], [6.641, 7.868, 18.033], [9.009, 9.029, 23.987], [7.603, 8.65, 19.747], [5.512, 5.217, 25.51], [8.964, 10.179, 20.128], [0.18, 7.736, 21.41], [7.258, 7.617, 23.503], [0.262, 6.364, 25.087], [0.257, 7.616, 23.502], [9.01, 7.658, 25.46], [10.368, 7.956, 17.531], [3.682, 9.38, 21.127], [5.511, 10.467, 25.51], [9.22, 5.11, 20.101], [1.118, 2.764, 17.041], [7.996, 6.074, 18.911], [5.547, 8.878, 21.836], [2.007, 7.657, 25.462], [0.059, 1.182, 19.739], [2.009, 9.028, 23.988], [7.261, 6.363, 25.086], [3.754, 7.616, 23.503], [3.005, 8.857, 19.396], [0.26, 1.114, 25.084], [0.26, 10.141, 23.696], [0.113, 2.435, 21.29], [3.679, 5.297, 20.628], [1.944, 8.781, 21.912], [9.567, 1.646, 15.504], [0.256, 2.365, 23.5], [1.696, 0.349, 17.485], [6.412, 10.072, 17.775], [7.01, 4.508, 17.747], [7.104, 7.545, 21.36], [9.01, 10.467, 25.51], [3.753, 2.365, 23.501], [7.365, 2.5, 21.221], [0.261, 4.893, 23.697], [2.01, 10.466, 25.511], [1.925, 3.301, 21.809], [5.507, 2.408, 25.456], [8.936, 6.483, 21.509], [1.883, 4.981, 19.043], [2.013, 5.215, 25.512], [3.76, 1.114, 25.085], [9.007, 2.408, 25.456], [3.76, 4.892, 23.697], [5.507, 7.658, 25.458], [9.01, 3.779, 23.984], [9.1, 10.467, 18.08], [7.26, 1.115, 25.083], [3.759, 10.141, 23.697], [9.066, 3.72, 21.818], [2.921, 3.175, 19.094], [5.509, 9.029, 23.986], [3.666, 2.742, 21.026], [7.255, 2.368, 23.5], [0.155, 9.033, 19.88], [1.449, 9.074, 18.231], [9.011, 5.217, 25.51], [8.991, 8.934, 21.866], [7.261, 4.894, 23.694], [6.088, 5.693, 21.469], [5.99, 1.667, 12.93], [2.368, 7.977, 16.722], [6.374, 0.991, 18.259], [3.55, 0.812, 20.929], [5.124, 3.412, 11.192], [4.904, 1.507, 18.249], [4.319, 4.799, 15.468], [4.461, 5.008, 13.926], [8.868, 1.164, 21.547], [0.843, 5.256, 17.37], [4.738, 8.155, 17.322], [5.534, 4.586, 19.209], [3.066, 2.05, 17.045], [6.923, 0.99, 19.785], [9.861, 1.749, 17.604], [9.864, 8.835, 15.256], [5.434, 7.101, 19.737], [8.983, 4.11, 17.055], [3.06, 4.039, 15.832], [3.411, 1.363, 15.046], [0.698, 6.22, 20.176], [9.466, 7.8, 16.347], [5.129, 5.645, 20.241], [6.03, 2.188, 11.57], [8.043, 8.149, 16.634], [9.616, 6.364, 15.763], [7.923, 3.556, 19.614], [3.62, 7.187, 17.059]]}, "structure_after_r2SCAN": {"cell_angstrom": [10.5, 10.5, 31.0], "elements": "Si O O Si Si O O O O Si O O O Si O Si O Si O O O O Si O Si Si Si Si O O Si O O O Si Si Si Si O O O O Si O O O Si O O O O O O O O Si O O O O O O O O O Si O Si O Si O Si O O O Hf O O Hf O Hf Hf Hf O O Hf Hf O Hf O O O Hf O Hf O O O O O Hf Hf O O Hf O Hf O O O O O O Hf Hf O O Hf O O O O O Hf O Hf O O O Hf O Hf O O O Hf Hf O O Hf O O O O O O P O O O P O O O O O Pa O Pa O O O O O O P P P O O O P", "tags": "0111101011101010110111000111001100110100100001010011111111011110001000012122112121212112222112111121222122111121111221221211222222122112121121211111111111111111111111111111", "positions_angstrom": [[6.169, 8.598, 8.87], [0.922, 8.601, 13.479], [9.774, 3.087, 10.225], [8.57, 9.963, 11.472], [9.15, 6.445, 11.774], [3.147, 6.063, 7.111], [3.181, 7.516, 12.977], [7.966, 6.501, 6.367], [5.494, 8.034, 10.205], [9.845, 8.706, 13.635], [7.336, 2.868, 10.965], [3.481, 0.656, 8.53], [5.918, 6.128, 16.681], [1.668, 5.991, 7.801], [7.081, 9.275, 11.786], [1.436, 3.488, 6.501], [2.698, 10.364, 12.876], [2.448, 1.359, 13.535], [7.749, 8.847, 9.061], [-0.436, 4.056, 14.771], [5.435, 1.124, 10.528], [1.948, 8.658, 11.031], [9.06, 3.06, 6.847], [9.16, 4.525, 7.492], [2.323, 1.757, 8.718], [8.818, 3.336, 11.533], [4.049, 6.173, 12.682], [1.038, 7.686, 10.14], [2.502, 4.258, 5.488], [5.231, 5.897, 5.71], [9.213, 8.252, 9.298], [8.974, 4.861, 11.986], [0.892, 1.212, 9.24], [1.892, 6.64, 9.28], [6.47, 7.755, 11.476], [9.998, 2.496, 14.23], [6.396, 6.218, 6.854], [2.251, 8.818, 12.62], [6.425, 4.864, 7.792], [9.197, 1.808, 7.881], [9.158, 7.325, 13.132], [5.918, 7.503, 7.71], [6.14, 3.351, 7.215], [2.119, 2.193, 7.166], [5.834, 2.175, 8.284], [2.857, 2.907, 9.828], [3.899, 4.96, 6.138], [5.534, 6.81, 12.419], [10.445, 3.09, 5.907], [4.702, 3.563, 6.466], [3.255, 6.274, 15.698], [2.925, 2.501, 12.449], [0.089, 6.643, 11.01], [9.183, 2.465, 12.821], [7.718, 6.803, 11.047], [3.41, 3.503, 11.278], [3.295, 5.13, 11.616], [8.953, 0.65, 10.368], [7.493, 2.953, 6.332], [2.612, 6.259, 18.064], [9.378, 8.7, 10.862], [0.274, 8.616, 8.972], [0.913, 1.776, 13.862], [9.209, 6.753, 8.698], [0.376, 6.528, 6.88], [5.028, 0.92, 8.949], [9.272, 10.063, 12.935], [9.854, 1.72, 9.363], [5.696, 10.062, 8.449], [9.309, 6.097, 7.25], [1.32, 4.409, 7.861], [9.667, 4.883, 16.132], [6.582, 10.166, 23.475], [4.643, 4.001, 16.239], [1.329, 2.43, 25.24], [4.833, 3.802, 23.765], [6.688, 2.035, 17.288], [4.87, 3.114, 21.494], [3.084, 6.385, 24.868], [-0.441, 3.714, 19.444], [1.332, 3.8, 23.768], [6.072, 7.809, 17.752], [8.332, 9.052, 23.768], [6.986, 8.632, 19.489], [4.835, 5.24, 25.291], [8.328, 10.165, 19.916], [-0.485, 7.725, 21.212], [6.581, 7.64, 23.284], [-0.416, 6.387, 24.868], [-0.42, 7.639, 23.283], [8.332, 7.682, 25.241], [9.749, 7.844, 17.487], [3.004, 9.394, 20.925], [4.834, 10.49, 25.291], [8.569, 5.116, 19.888], [0.642, 2.88, 16.961], [7.357, 6.066, 18.66], [4.882, 8.91, 21.604], [1.329, 7.68, 25.243], [-0.485, 1.147, 19.601], [1.332, 9.051, 23.769], [6.584, 6.387, 24.867], [3.077, 7.639, 23.284], [2.315, 8.966, 19.165], [-0.418, 1.138, 24.866], [-0.418, 10.165, 23.477], [-0.539, 2.437, 21.101], [3.076, 5.285, 20.427], [1.27, 8.802, 21.695], [9.288, 1.612, 15.38], [-0.422, 2.388, 23.281], [1.078, 0.477, 17.269], [5.894, 10.052, 17.494], [6.419, 4.466, 17.532], [6.435, 7.581, 21.133], [8.332, 10.49, 25.291], [3.076, 2.388, 23.282], [6.722, 2.494, 21.001], [-0.416, 4.916, 23.478], [1.333, 10.489, 25.292], [1.249, 3.364, 21.584], [4.83, 2.432, 25.237], [8.259, 6.505, 21.26], [1.252, 4.951, 18.918], [1.335, 5.239, 25.293], [3.083, 1.138, 24.866], [8.33, 2.432, 25.237], [3.083, 4.915, 23.478], [4.83, 7.681, 25.239], [8.333, 3.802, 23.765], [8.656, 10.484, 17.863], [6.583, 1.138, 24.864], [3.082, 10.164, 23.478], [8.401, 3.733, 21.596], [2.371, 3.169, 18.927], [4.832, 9.052, 23.767], [3.019, 2.748, 20.891], [6.578, 2.391, 23.281], [-0.487, 9.022, 19.705], [0.75, 9.194, 18.034], [8.334, 5.24, 25.291], [8.315, 8.949, 21.645], [6.583, 4.917, 23.475], [5.467, 5.709, 21.239], [6.092, 1.732, 12.878], [1.737, 8.083, 16.567], [5.841, 0.961, 18.0], [2.899, 0.828, 20.749], [5.045, 3.438, 11.218], [4.364, 1.468, 17.998], [3.682, 4.791, 15.351], [4.282, 5.11, 13.944], [8.222, 1.173, 21.326], [0.276, 5.309, 17.222], [4.142, 8.099, 17.106], [4.926, 4.632, 18.959], [2.564, 2.117, 16.883], [6.354, 0.963, 19.529], [9.392, 1.808, 17.482], [9.574, 8.773, 15.225], [4.809, 7.114, 19.496], [8.444, 4.075, 16.871], [2.422, 3.962, 15.344], [3.172, 1.343, 14.993], [0.061, 6.155, 20.058], [8.942, 7.756, 16.229], [4.513, 5.658, 20.013], [5.999, 2.24, 11.52], [7.516, 8.185, 16.374], [9.036, 6.332, 15.612], [7.272, 3.559, 19.401], [2.932, 7.224, 16.932]]}, "run_times": ["melt and quench of 2 cells with the learned potential PET-MAD, 64 runs (172 atoms): 2,131 to 17,304 s each on 4 vCPUs (AMD EPYC, Intel Xeon).", "r²SCAN relaxation, 128 runs (172 atoms): 285 to 2,963 s each on 16 vCPUs (AMD EPYC, Intel Xeon).", "HSE06 single point, 4 runs (172 atoms): 396 to 627 s each on 16 vCPUs (AMD EPYC)."]}